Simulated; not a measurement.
{"formula": "MgCdZn2S4", "space_group": "I-42m", "property": "dielectric response", "method": {"name": "r²SCAN perturbation theory, at 0 K", "program": "dft", "known_error": "In our tests against measurements, in r²SCAN, electronic permittivities of main-group and closed-shell compounds were typically 4% too high (65 crystals), and static ones under 20 were 4% off (85, mostly measured at room temperature)."}, "notes": ["The indices and the reflectance, at normal incidence, hold well below the gap and above the vibrations, and the polarisability is by Clausius and Mossotti's relation. A single permittivity is a mean over directions, and the single index and the reflectance follow from the mean electronic permittivity. The principal indices are listed lowest first, and the birefringence is their spread.", "Tensors have x along a and y in the plane of a and b, and a Born tensor is that of the atom at its site's listed position, with a row for each direction of the field.", "The listed frequencies are harmonic, at Γ and transverse, with each degenerate set given once. Stability away from Γ wasn't calculated.", "The static permittivity is for a cell that keeps its shape, so it leaves out any part from a piezoelectric strain.", "The remaining notes are on the crystal's structure and ground state.", "The gap in r²SCAN is typically 20 to 30% too narrow, by our tests."], "structure": {"cell": {"a": 5.55, "c": 11.262}, "sites": [["Mg", "2a", 0, 0, 0], ["Cd", "2b", 0, 0, 0.5], ["Zn", "4d", 0, 0.5, 0.25], ["S", "8i", 0.2425, 0.2425, 0.1347]], "relaxed_in": "r²SCAN", "starting_structure": "a calculated one from the Alexandria database"}, "values": {"static_permittivity": 8.14, "electronic_permittivity": 4.97, "ionic_permittivity": 3.16, "refractive_index": 2.23, "principal_refractive_indices": [2.227, 2.232, 2.232], "birefringence": 0.005, "reflectance_below_the_gap": 0.145, "electronic_polarisability_Å3_per_formula_unit": 23.6, "static_permittivity_tensor": [[8.19, 0, 0], [0, 8.19, 0], [0, 0, 8.02]], "electronic_permittivity_tensor": [[4.98, 0, 0], [0, 4.98, 0], [0, 0, 4.96]], "born_charges_e": [{"site": "Mg", "mean": 1.94, "tensor": [[1.86, 0, 0], [0, 1.86, 0], [0, 0, 2.09]]}, {"site": "Cd", "mean": 2.09, "tensor": [[1.97, 0, 0], [0, 1.97, 0], [0, 0, 2.35]]}, {"site": "Zn", "mean": 2.02, "tensor": [[2.12, -0.18, 0], [0.18, 2.12, 0], [0, 0, 1.81]]}, {"site": "S", "mean": -2.02, "tensor": [[-2.02, 0.16, 0.02], [0.16, -2.02, 0.02], [-0.01, -0.01, -2.01]]}], "infrared_active_frequencies_cm-1": [77, 96, 127, 198, 225, 267, 278, 287, 344, 372], "permittivity_that_each_adds": [0.01, 0.08, 0.07, 0.25, 0.17, 1.45, 0.61, 0.01, 0.35, 0.16], "other_optical_frequencies_cm-1": [98, 281, 290, 300, 310], "highest_polar_longitudinal_frequency_cm-1": 401}, "ground_state": {"method": "r²SCAN", "program": "dft", "energy_above_hull_meV_per_atom": 25, "magnetic_order": "none"}, "notes_on_the_results": {"notes": ["Of the 3.16 that the ions add to the mean permittivity, 1.45 comes from the vibration at 267 cm⁻¹ (kinetic energy 72% S and 21% Zn), 0.61 from that at 278 cm⁻¹ (76% S, 11% Cd and 10% Mg) and 0.35 from that at 344 cm⁻¹ (51% Mg and 48% S). The lowest vibration that adds 0.1 or more is at 198 cm⁻¹ (44% Zn, 22% S, 18% Mg and 16% Cd), and adds 0.25. The polar vibrations' mean frequency, weighted by what each adds and taken over inverse squares, is 256 cm⁻¹. That leaves out those under 127 cm⁻¹, which together add only 0.09.", "The lowest optical vibration's kinetic energy is 48% Cd, 37% Zn and 14% S, and the highest one's 52% Mg and 48% S."]}, "run_times": {"this_property": ["r²SCAN DFPT Γ-point phonons, permittivity and Born charges with their ground state (8 atoms, 5×5×5 k-mesh, further k-points of its own for the field's response): 40 s on 16 vCPUs (AMD EPYC)."]}}